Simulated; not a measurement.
{"material": "amorphous Al oxynitride with 43% N", "nominal_atomic_percent": {"Al": 44.75, "N": 23.76, "O": 31.49}, "how_its_cells_were_made": "The learned potential PET-MAD-S 1.6 cooled 6 melts of about 98 atoms (starting temperature 3400 to 4100 K) at 76 to 270 K/ps, with its pressure corrected to DFT's, to 45% of their starting temperature, and then to 300 K in a few ps. VASP, in r²SCAN+rVV10 without spin, then relaxed each glass's atoms and volume at 0 K. Springs kept the hot anions from pairing. So fast a quench leaves more disorder than a real glass has, and the composition may really crystallise or unmix.", "cell": "Number 6 of 6. One cell's values scatter about the glass's.", "atoms_in_the_cell": {"Al": 43, "N": 23, "O": 30}, "structure": {"method": "A learned potential's quench, last relaxed in r²SCAN+rVV10 by our DFT code.", "cubic_cell_side_angstrom": 10.168, "positions_angstrom": {"Al": [[4.56, 0.95, 0.82], [5.74, 0.69, 3.81], [3.81, 3.05, 8.29], [9.19, 0.32, 3.09], [5.27, 8.48, 1.95], [4.21, 1.6, 5.8], [3.39, 6.57, 10.11], [0.05, 3.12, 2.83], [7.82, 0.77, 5.69], [0.47, 7.13, 9.16], [0.25, 9.41, 1.14], [5.3, 4.04, 4.12], [6.58, 2.92, 9.83], [8.03, 7.21, 0.63], [2.92, 0.16, 3.25], [2.05, 9.59, 5.96], [9.62, 9.91, 8.2], [2.06, 1.66, 0.6], [7.18, 8.05, 8.31], [8.2, 4.17, 5.18], [9.17, 8.1, 6.08], [7.52, 10.07, 0.46], [2.03, 5.26, 4.24], [1.22, 8.12, 3.92], [2.27, 9.47, 8.86], [8.55, 5.25, 8.28], [8.02, 2.46, 7.56], [5.86, 5.25, 8.84], [9.42, 6.9, 3.05], [4.38, 7.75, 7.62], [5.65, 0.49, 8.27], [0.9, 1.99, 7.97], [3.87, 5.46, 6.11], [1.23, 2.26, 4.98], [4.19, 3.99, 1.07], [0.72, 4.8, 6.98], [7.39, 8.5, 3.41], [6.65, 6.72, 5.3], [9.27, 2.16, 0.32], [4.78, 6.19, 2.85], [7.5, 4.45, 2.17], [4.5, 8.4, 4.85], [1.32, 4.17, 10.0]], "N": [[10.01, 8.77, 2.85], [9.0, 0.62, 1.28], [8.36, 7.33, 4.46], [0.57, 2.98, 1.08], [7.38, 6.44, 9.24], [0.3, 5.27, 8.8], [7.29, 3.91, 8.35], [4.31, 6.21, 8.56], [2.84, 8.76, 4.21], [2.59, 1.1, 4.99], [5.63, 4.5, 2.27], [4.24, 7.14, 1.4], [2.14, 2.75, 9.08], [3.82, 5.2, 4.14], [4.7, 0.07, 2.42], [7.52, 0.18, 3.95], [4.98, 3.74, 9.61], [6.59, 4.9, 5.05], [5.72, 7.69, 3.65], [6.16, 1.08, 10.01], [4.84, 7.06, 6.04], [7.09, 8.58, 1.47], [9.35, 1.77, 8.64]], "O": [[7.86, 3.25, 0.86], [8.37, 2.5, 5.81], [3.98, 3.74, 6.65], [3.06, 8.91, 7.33], [8.72, 3.93, 3.42], [7.51, 7.53, 6.72], [9.76, 7.7, 0.44], [1.98, 5.58, 6.04], [8.37, 6.0, 1.89], [0.7, 8.46, 5.55], [5.25, 2.29, 4.45], [0.9, 3.05, 6.55], [1.74, 0.36, 1.88], [1.22, 0.33, 7.4], [4.31, 1.43, 7.59], [8.07, 9.38, 9.07], [10.14, 1.61, 3.84], [6.86, 1.13, 7.16], [3.57, 2.36, 1.39], [2.11, 7.71, 9.51], [5.06, 10.1, 5.29], [5.59, 8.89, 8.31], [9.89, 8.01, 7.85], [8.93, 9.88, 6.47], [1.29, 3.71, 3.94], [2.7, 5.01, 0.62], [3.31, 0.32, 9.91], [0.72, 9.92, 9.66], [9.18, 5.06, 6.48], [0.92, 6.39, 3.47]]}}, "density": {"method": "The volume that VASP's r²SCAN+rVV10 gave after the learned potential's quench.", "known_error": "It was 4% from the measured density (root mean square) in 45 oxide glasses and dense films.", "g_per_cm3": 3.1}, "thermal_conductivity": {"method": "Calculated by the harmonic theory of Allen and Feldman, in r²SCAN+rVV10 without spin, by our plane-wave PAW DFT code. That relaxed the cell's atoms again at its volume, to 0.003 eV/Å, and found its force constants by perturbation theory, at 500 eV and Γ. They were interpolated to 4×4×4 wavevectors, with the long-ranged forces of the Born charges. A mode's diffusivity sums its couplings to the others by the heat flux, and we gave that sum's delta function a Gaussian's standard deviation of 1.7 meV, which is four spacings of the lower half of the modes. The modes have Bose–Einstein statistics, and the structure is frozen at every temperature. Anharmonicity, the long free paths of sound waves, any electrons' heat and a film's interfaces are left out.", "known_error": "It usually reads low, and it failed its check on films. For about 55 bulk oxide glasses at room temperature, it gave a median 0.8 of the measured value, and 0.65 to 1.1 for eight in ten. About a quarter of those were measured as diffusivities, which we multiplied by our own heat capacities. For 19 oxide and nitride films the median was 0.8 too, but that range was 0.5 to 1.6, and it predicted the changes between one laboratory's films no better than assuming none. In–Zn and In–Ga–Zn oxides read 0.45 to 0.75, and no oxide of Hf or Zr could be checked. Other temperatures are nearly unchecked, and the cold values can be much lower still, as Si₃N₄'s was at 100 K.", "cautions": ["Some of these results are doubtful; see the notes after them."], "at_300_k_w_per_m_k": 1.6, "along_x_y_and_z_at_300_k_w_per_m_k": [1.62, 1.59, 1.59], "by_temperature_w_per_m_k": {"100 K": 0.568, "150 K": 0.945, "200 K": 1.23, "250 K": 1.45, "300 K": 1.6, "400 K": 1.8, "500 K": 1.91, "600 K": 1.97}, "notes_on_the_results": {"cautions": ["In this cell, halving or doubling the Gaussian changes the value at 100 K by 14%."]}}, "dielectric_response": {"method": "Perturbation theory in r²SCAN+rVV10 by our DFT code, on a shifted 2×2×2 mesh, with the ions' part from the harmonic modes at Γ. One soft mode can dominate that part in a cell.", "known_error": "These weren't themselves checked against measurements. In 356 oxide cells both constants were a median 2% above those of a method in VASP, whose static constant erred by about 25% against measured oxides. That one was 1.6 to 1.8 times too high for five of nine films with much La or Zr, and only 0.4 to 0.6 of the four highest measured constants, those of Nb₂O₅, SrTa₂O₆, LaLuO₃ and a bismuth borate.", "electronic_dielectric_constant": 3.48, "static_dielectric_constant": 9.4, "mean_born_charges_e": {"Al": 2.66, "N": -2.32, "O": -2.03}}, "notes_on_the_results": {"remarks": ["1 of the 6 melts showed Bragg peaks at first, and ended amorphous only when cooled again, faster."]}, "run_times": ["r²SCAN+rVV10 relaxation, perturbation theory with a field and Allen–Feldman sums in our DFT code (96 atoms): 339 s on 16 vCPUs (AMD EPYC)."]}